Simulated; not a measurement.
{"formula": "TiFeCo6", "space_group": "P4/mmm", "property": "band gap", "method": {"name": "HSE06, without phonons or spin–orbit coupling", "program": "dft", "known_error": "In our tests HSE06 closed several narrow gaps, of up to 0.3 eV, and an optical one of 0.75 eV. A zero can also be false where the real crystal has a lower symmetry."}, "notes": ["The remaining notes are on the crystal's structure and ground state.", "r²SCAN puts the magnetic metals Cr, Fe and Co too low in energy beside many of their compounds, so one that has been made can seem unstable, most of all where that element is among its competing phases.", "r²SCAN can give a metal moments that are too large, or that the real one lacks, and can choose the wrong order."], "structure": {"cell": {"a": 5.051, "c": 3.571}, "sites": [["Ti", "1a", 0, 0, 0], ["Fe", "1c", 0.5, 0.5, 0], ["Co", "2f", 0, 0.5, 0], ["Co", "4k", 0.2553, 0.2553, 0.5]], "relaxed_in": "r²SCAN", "starting_structure": "a calculated one from the Alexandria database"}, "values": {"band_gap_eV": 0.0}, "ground_state": {"method": "r²SCAN", "program": "dft", "energy_above_hull_meV_per_atom": 85, "band_gap_eV": 0.0, "magnetic_order": "ferrimagnetic"}, "notes_on_the_results": {"notes": ["Neither spin has a gap at the Fermi level in HSE06."]}, "run_times": {"this_property": ["HSE06 single point with band energies (8 atoms, 250 k-points, bands at 11 k-points, spin-polarised): 77 s on 16 vCPUs (Intel Xeon).", "HSE06 single point (8 atoms, 250 k-points, spin-polarised): 49 s on 16 vCPUs (AMD EPYC).", "Together these used 34 vCPU-minutes."]}}